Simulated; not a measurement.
{"formula": "Ba6In2O", "space_group": "P2_1/c", "property": "magnetic moments under pressure", "method": {"name": "r²SCAN, from cells of slightly less and more volume with the shape and atoms relaxed, at 0 K", "program": "dft", "known_error": "In our tests of r²SCAN on three strongly magnetic metals, the net moment's fall with pressure was within 12% of the measured one in two of them, but three times too small in YFe₂, and in 29 crystals whose d ln m/d ln V was 1 or more, another meta-GGA found no magnetic order in half, and typically differed by a factor of two in the rest."}, "notes": ["The remaining notes are on the crystal's structure and ground state.", "r²SCAN can give a metal moments that are too large, or that the real one lacks, and can choose the wrong order."], "caution": "Some of these results are doubtful; see the notes after them.", "values": {"log_moment_slope_with_log_volume": 0.16, "hydrostatic_bulk_modulus_GPa": 17.4}, "structure": {"cell": {"a": 8.001, "b": 7.983, "c": 13.874, "beta": 125.32}, "sites": [["Ba", "4e", 0.1576, 0.0043, 0.2369], ["Ba", "4e", 0.2573, 0.743, 0.0395], ["Ba", "4e", 0.2977, 0.2212, 0.0411], ["In", "4e", 0.2587, 0.0208, 0.7487], ["O", "2a", 0, 0, 0]], "relaxed_in": "r²SCAN", "starting_structure": "a calculated one from the Alexandria database"}, "ground_state": {"method": "r²SCAN", "program": "dft", "energy_above_hull_meV_per_atom": 25, "magnetic_order": "ferromagnetic", "kind_of_order_is_decided_in_this_method": false}, "notes_on_the_results": {"notes": ["With 2% less and more volume (steps of 0.02 in ln V), and the shape and atoms relaxed, in the same magnetic order, the pressure changes by +0.35 and −0.34 GPa, which is a bulk modulus of 17.4 GPa. Each 1% of volume changes a by 0.14%, b by 0.45% and c by 0.30%, and the angles too.", "The integral of the spin density's size, which is 0.12 μB per atom, changes by −0.09% when squeezed and by +0.57% when stretched, so d ln m/d ln V is 0.16. The net moment changes by −0.015 and −0.001 μB per formula unit.", "Its elastic constants didn't settle whether the structure is mechanically stable, and these results are for it with its symmetry kept.", "The remaining notes are on the crystal's structure and ground state.", "The magnetic order is undecided, since a rougher run with opposed spins, which are slight within the atomic spheres, ended near or below parallel spins and wasn't followed up."]}, "run_times": {"this_property": ["r²SCAN relaxation in a fixed cell, 9 runs (18 atoms, 120 k-points, spin-polarised): from 94 s (1 step) to 4.9 min (4 steps) on 16 vCPUs (AMD EPYC), summing to 32 min."]}}